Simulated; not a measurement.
{"formula": "ZnBe2S3", "space_group": "Fdd2", "property": "effective masses", "method": {"name": "r²SCAN without spin–orbit coupling or phonons, as the bare bands' conductivity masses, averaged over each edge's carriers at 300 K", "program": "The DFT code and BoltzTraP2 26.3.1", "known_error": "In our tests against HSE06 with spin–orbit coupling, r²SCAN's mean masses were 8% off for the electrons of 12 semiconductors and 13% off for the holes of nine, which were mostly too light."}, "notes": ["A carrier's mass is the harmonic mean over directions.", "The distance to the next band is the least at one k-point, among the states within 0.1 eV of the edge.", "The remaining notes are on the crystal's structure and ground state.", "The gap in r²SCAN is typically 20 to 30% too narrow, by our tests."], "values": {"electron_mass_mₑ": 0.4, "electron_masses_by_direction_mₑ": {"along b": 0.31, "along a": 0.34, "along c": 0.79}, "electron_density_of_states_mass_mₑ": 0.44, "effective_density_of_conduction_states_at_300_K_per_cm3": 7.3e+18, "conduction_bottom_at": "Γ", "distance_to_the_next_conduction_band_eV": 0.94, "hole_mass_mₑ": 0.78, "hole_masses_by_direction_mₑ": {"along a": 0.52, "along c": 0.79, "along b": 1.6}, "hole_density_of_states_mass_mₑ": 1.6, "effective_density_of_valence_states_at_300_K_per_cm3": 5e+19, "valence_top_at": "Γ", "distance_to_the_next_valence_band_eV": 0.0}, "structure": {"cell": {"a": 7.147, "b": 21.422, "c": 10.031}, "sites": [["Zn", "16b", 0.0016, 0.1696, 0], ["Be", "8a", 0, 0, 0.0005], ["Be", "8a", 0, 0, 0.4999], ["Be", "16b", 0.0009, 0.1655, 0.4991], ["S", "16b", 0.0018, 0.2576, 0.1332], ["S", "16b", 0.0161, 0.4212, 0.6233], ["S", "16b", 0.0162, 0.0825, 0.6174]], "relaxed_in": "r²SCAN", "starting_structure": "a calculated one from the Alexandria database"}, "ground_state": {"method": "r²SCAN", "program": "dft", "energy_above_hull_meV_per_atom": 19, "magnetic_order": "none"}, "run_times": {"this_property": ["r²SCAN single point with band energies, 6 runs (24 atoms, 32 k-points): from 9 s (bands at 30 k-points) to 85 s (bands at 254 k-points) on 16 vCPUs, summing to 5.5 min.", "BoltzTraP2, band interpolation and Boltzmann transport (24 atoms, 6 bands, 694 irreducible k-points): 11 s on 4 vCPUs (AMD EPYC).", "Together these used 90 vCPU-minutes."]}}